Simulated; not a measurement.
{"formula": "InSn3Bi", "space_group": "Pnma", "property": "Bader charges", "method": {"name": "r²SCAN+rVV10, with Bader's analysis of the density", "program": "our DFT code", "known_error": "In our tests on over 100 crystals, our DFT code's and VASP's mean charges of an element differed by 0.01 e in the median, and by about 0.3 e at most, in perchlorates, where our DFT code's match a calculation with all the electrons."}, "notes": ["A Bader charge is not an oxidation state: in a salt it's usually smaller, and in an alloy it also counts how the atoms share the space.", "Our own script averages the atoms' charges, and gives any maximum of the density on a bond between two like atoms of a non-metal or metalloid to those atoms.", "Electrons between the atoms, as in an electride, count as an atom's unless the density has a maximum there.", "The values leave out spin–orbit coupling."], "caution": "The crystal's structure or ground state is in some doubt; see the notes after the results.", "values": {"mean_charges_e": {"In": 0.18, "Sn": 0.0, "Bi": -0.19}, "mean_basin_volumes_Å3": {"In": 26.8, "Sn": 28.0, "Bi": 33.2}}, "structure": {"cell": {"a": 9.853, "b": 8.503, "c": 6.881}, "sites": [["In", "4c", 0.1792, 0.25, 0.2191], ["Sn", "4c", 0.3716, 0.25, 0.8091], ["Sn", "8d", 0.1493, 0.0467, 0.5951], ["Bi", "4a", 0, 0, 0]], "relaxed_in": "r²SCAN+rVV10", "starting_structure": "a calculated one from the Alexandria database"}, "ground_state": {"method": "r²SCAN+rVV10", "program": "our DFT code", "energy_above_hull_meV_per_atom": 142, "magnetic_order": "none"}, "notes_on_the_results": {"notes": ["The remaining notes are on the crystal's structure and ground state.", "The crystal's relaxation moved far from the starting structure."]}, "run_times": {"this_property": ["Our DFT code, r²SCAN+rVV10 single point with Bader charges (20 atoms, 160 k-points): 21 s on 16 vCPUs (AMD EPYC)."]}}